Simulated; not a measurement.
{"formula": "C16H18CuN4O12", "space_group": "P-1", "property": "electric field gradients and quadrupole couplings", "method": {"name": "r²SCAN+rVV10", "program": "dft", "known_error": "In our tests on 74 crystals, none a known magnet or with a U, 83 quadrupole couplings lay typically 10% from the measured ones, but small ones can be far off, and in four salts with nearly degenerate d orbitals Fe's Mössbauer splittings were mostly 1.6 to 3 times too large."}, "notes": ["The gradients are for atoms at rest. Vzz is the tensor's principal value of largest size. A coupling is the size of eQVzz/h, for the isotope's tabulated quadrupole moment Q (Stone, IAEA, INDC(NDS)-0833, 2021). A site's number counts its element's sites in the structure's order.", "The gradients are those of the magnetic state, whose order, uneven filling of the orbitals or slight distortion can give a site a gradient or an asymmetry that the structure's symmetry forbids. Where it makes a site's atoms differ, the largest is given. An NQR line leaves out the hyperfine field of that order, which would split it.", "Our tests had no ²H, and no ¹⁴N in a molecule. Where water or a CH₃, NH₃ or NH₄ group turns, a measured coupling is an average, and can be far smaller.", "The remaining notes are on the crystal's structure and ground state.", "r²SCAN binds monovalent Cu in oxides too weakly against divalent Cu and the metal, by about 0.1 eV for each Cu atom in our test against measurement. So it makes Cu₂O unstable against CuO and Cu, though the real one is stable.", "Without a U, the gap in r²SCAN+rVV10 of a compound with moments on an open d shell can be several times too narrow.", "r²SCAN+rVV10 can choose the wrong magnetic order, or give one to a crystal that really has none."], "caution": "Some of these results are doubtful; see the notes after them.", "structure": {"cell": {"a": 6.648, "b": 6.611, "c": 10.76, "alpha": 77.11, "beta": 75.33, "gamma": 82.01}, "sites": [["N", "2i", 0.3276, 0.3559, 0.1215], ["N", "2i", 0.4271, 0.7881, 0.4619], ["H", "2i", 0.0776, 0.4108, 0.8529], ["H", "2i", 0.0892, 0.3482, 0.499], ["H", "2i", 0.1528, 0.8213, 0.6009], ["H", "2i", 0.2407, 0.3872, 0.052], ["H", "2i", 0.2925, 0.2902, 0.8776], ["H", "2i", 0.2928, 0.2362, 0.6737], ["H", "2i", 0.3278, 0.7056, 0.7865], ["H", "2i", 0.3409, 0.8393, 0.3893], ["H", "2i", 0.471, 0.2789, 0.0972], ["Cu", "1a", 0, 0, 0], ["C", "2i", 0.1085, 0.9532, 0.2307], ["C", "2i", 0.2401, 0.3967, 0.2395], ["C", "2i", 0.2567, 0.3174, 0.473], ["C", "2i", 0.2996, 0.8594, 0.1391], ["C", "2i", 0.3187, 0.7757, 0.5862], ["C", "2i", 0.3643, 0.3325, 0.3424], ["C", "2i", 0.3653, 0.2562, 0.5703], ["C", "2i", 0.4203, 0.7138, 0.6874], ["O", "2i", 0.0469, 0.9731, 0.8189], ["O", "2i", 0.0612, 0.4838, 0.2688], ["O", "2i", 0.117, 0.9526, 0.3448], ["O", "2i", 0.1488, 0.3327, 0.9208], ["O", "2i", 0.2795, 0.8639, 0.0241], ["O", "2i", 0.4536, 0.7866, 0.1851]], "relaxed_in": "r²SCAN+rVV10", "starting_structure": "a measured one from the Crystallography Open Database"}, "values": {"sites": {"N1": {"Vzz_1e21_V_per_m2": -5.48, "asymmetry": 0.42, "isotope": "14N", "quadrupole_coupling_size_MHz": 2.71, "highest_NQR_line_MHz": 2.32}, "N2": {"Vzz_1e21_V_per_m2": -2.16, "asymmetry": 0.76, "isotope": "14N", "quadrupole_coupling_size_MHz": 1.07, "highest_NQR_line_MHz": 1.01}, "H1": {"Vzz_1e21_V_per_m2": 3.35, "asymmetry": 0.12, "isotope": "2H", "quadrupole_coupling_size_MHz": 0.232, "highest_NQR_line_MHz": 0.181}, "H2": {"Vzz_1e21_V_per_m2": 2.89, "asymmetry": 0.04, "isotope": "2H", "quadrupole_coupling_size_MHz": 0.2, "highest_NQR_line_MHz": 0.152}, "H3": {"Vzz_1e21_V_per_m2": 2.63, "asymmetry": 0.08, "isotope": "2H", "quadrupole_coupling_size_MHz": 0.182, "highest_NQR_line_MHz": 0.14}, "H4": {"Vzz_1e21_V_per_m2": 2.86, "asymmetry": 0.19, "isotope": "2H", "quadrupole_coupling_size_MHz": 0.198, "highest_NQR_line_MHz": 0.158}, "H5": {"Vzz_1e21_V_per_m2": 3.28, "asymmetry": 0.13, "isotope": "2H", "quadrupole_coupling_size_MHz": 0.227, "highest_NQR_line_MHz": 0.177}, "H6": {"Vzz_1e21_V_per_m2": 2.8, "asymmetry": 0.06, "isotope": "2H", "quadrupole_coupling_size_MHz": 0.193, "highest_NQR_line_MHz": 0.148}, "H7": {"Vzz_1e21_V_per_m2": 2.8, "asymmetry": 0.07, "isotope": "2H", "quadrupole_coupling_size_MHz": 0.194, "highest_NQR_line_MHz": 0.149}, "H8": {"Vzz_1e21_V_per_m2": 2.13, "asymmetry": 0.1, "isotope": "2H", "quadrupole_coupling_size_MHz": 0.147, "highest_NQR_line_MHz": 0.114}, "H9": {"Vzz_1e21_V_per_m2": 3.31, "asymmetry": 0.16, "isotope": "2H", "quadrupole_coupling_size_MHz": 0.229, "highest_NQR_line_MHz": 0.181}, "Cu": {"Vzz_1e21_V_per_m2": -16.8, "asymmetry": 0.26, "Vzz_axis": "at 89° to its shortest bond (to O)", "isotope": "63Cu", "quadrupole_coupling_size_MHz": 89.5, "highest_NQR_line_MHz": 45.2}, "C1": {"Vzz_1e21_V_per_m2": 3.75, "asymmetry": 0.33}, "C2": {"Vzz_1e21_V_per_m2": 3.4, "asymmetry": 0.2}, "C3": {"Vzz_1e21_V_per_m2": 3.31, "asymmetry": 0.22}, "C4": {"Vzz_1e21_V_per_m2": 3.61, "asymmetry": 0.35}, "C5": {"Vzz_1e21_V_per_m2": -3.76, "asymmetry": 0.86}, "C6": {"Vzz_1e21_V_per_m2": 3.74, "asymmetry": 0.24}, "C7": {"Vzz_1e21_V_per_m2": -3.48, "asymmetry": 0.8}, "C8": {"Vzz_1e21_V_per_m2": 3.24, "asymmetry": 0.21}, "O1": {"Vzz_1e21_V_per_m2": -9.31, "asymmetry": 0.99, "isotope": "17O", "quadrupole_coupling_size_MHz": 5.76, "highest_NQR_line_MHz": 1.53}, "O2": {"Vzz_1e21_V_per_m2": -13.7, "asymmetry": 0.47, "isotope": "17O", "quadrupole_coupling_size_MHz": 8.5, "highest_NQR_line_MHz": 2.45}, "O3": {"Vzz_1e21_V_per_m2": -12.4, "asymmetry": 0.39, "isotope": "17O", "quadrupole_coupling_size_MHz": 7.69, "highest_NQR_line_MHz": 2.24}, "O4": {"Vzz_1e21_V_per_m2": -12.0, "asymmetry": 0.94, "isotope": "17O", "quadrupole_coupling_size_MHz": 7.4, "highest_NQR_line_MHz": 1.98}, "O5": {"Vzz_1e21_V_per_m2": 9.2, "asymmetry": 0.97, "isotope": "17O", "quadrupole_coupling_size_MHz": 5.7, "highest_NQR_line_MHz": 1.51}, "O6": {"Vzz_1e21_V_per_m2": -13.1, "asymmetry": 0.38, "isotope": "17O", "quadrupole_coupling_size_MHz": 8.09, "highest_NQR_line_MHz": 2.36}}}, "ground_state": {"method": "r²SCAN+rVV10", "program": "dft", "energy_above_hull_meV_per_atom": 159, "magnetic_order": "ferromagnetic", "kind_of_order_is_decided_in_this_method": false}, "notes_on_the_results": {"notes": ["By Löwdin's projections, Cu's d orbitals hold 9.28 electrons, and dxy + dx²−y² − (dxz + dyz)/2 − dz² is −0.64, with z along the axis of Vzz. These counts move charge from anions to cations, so they compare only between sites with like neighbours, and to about 0.03 electron. A positive imbalance makes Vzz more positive, but uneven p orbitals, which aren't counted, often outweigh it.", "Where the asymmetry is near 1, Vzz's sign and axis say little.", "The remaining notes are on the crystal's structure and ground state.", "Its volume ends 7% smaller than in the measured structure from which it began. The calculation leaves out thermal and zero-point expansion.", "The magnetic order is undecided, since the lowest states are too close to rank with confidence."]}, "run_times": {"this_property": ["r²SCAN+rVV10 single point with electric field gradients (51 atoms, 108 k-points, spin-polarised): 1.7 min on 16 vCPUs (Intel Xeon).", "r²SCAN+rVV10 single point (51 atoms, 108 k-points, spin-polarised): 77 s on 16 vCPUs (AMD EPYC).", "Together these used 48 vCPU-minutes."]}}